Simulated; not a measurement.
{"formula": "Na2Te2O5", "space_group": "C2/c", "property": "infrared spectrum", "method": {"name": "r²SCAN, from the harmonic vibrations at Γ and the Born charges", "program": "dft", "known_error": "In our tests of r²SCAN on 200 measured infrared and Raman lines of 41 crystals, half of the frequencies were within 1.6% and nine in ten within 7%, soft ones worst, but no intensity was compared with a measurement."}, "notes": ["By symmetry, the optical modes are 27Ag + 27Bg, seen in Raman spectra alone; and 26Au + 25Bu, seen in infrared spectra alone.", "Only a few kinds of bond are examined in naming a mode's motion, so it may also stretch others.", "The lines are at their harmonic, transverse frequencies. Stability away from Γ wasn't calculated. Intensities are areas, averaged over directions and for a mole of the formula as it's written. A relative one has the largest as 100, and is null where symmetry forbids the line. Brackets give the direction of the field that is absorbed. Only the main shares of the kinetic energy are given.", "The values leave out spin–orbit coupling.", "The remaining notes are on the crystal's structure and ground state.", "The gap in r²SCAN is typically 20 to 30% too narrow, by our tests."], "values": {"infrared_active_lines": 51, "strongest_line_cm-1": 261, "its_intensity_km_per_mol": 1049, "total_intensity_km_per_mol": 5185, "highest_polar_longitudinal_frequency_cm-1": 801, "lines": [{"frequency_cm-1": 50, "symmetry": "Au (∥ b)", "relative_intensity": 0, "raman_active": false, "kinetic_energy": "Te 81%", "motion": "shifts Te₄O₁₀ groups"}, {"frequency_cm-1": 52, "symmetry": "Bg", "relative_intensity": null, "raman_active": true, "kinetic_energy": "Te 55%, O 31%"}, {"frequency_cm-1": 56, "symmetry": "Ag", "relative_intensity": null, "raman_active": true, "kinetic_energy": "Te 67%, O 25%", "motion": "turns Te₄O₁₀ groups"}, {"frequency_cm-1": 65, "symmetry": "Au (∥ b)", "relative_intensity": 0, "raman_active": false, "kinetic_energy": "Te 77%"}, {"frequency_cm-1": 66, "symmetry": "Bu (⊥ b)", "relative_intensity": 10, "raman_active": false, "kinetic_energy": "Te 69%, O 21%", "motion": "bends Te₄O₁₀ groups"}, {"frequency_cm-1": 68, "symmetry": "Bg", "relative_intensity": null, "raman_active": true, "kinetic_energy": "Te 81%"}, {"frequency_cm-1": 69, "symmetry": "Au (∥ b)", "relative_intensity": 0, "raman_active": false, "kinetic_energy": "Te 72%, O 21%", "motion": "bends Te₄O₁₀ groups"}, {"frequency_cm-1": 71, "symmetry": "Ag", "relative_intensity": null, "raman_active": true, "kinetic_energy": "Te 70%, O 18%"}, {"frequency_cm-1": 72, "symmetry": "Bu (⊥ b)", "relative_intensity": 0, "raman_active": false, "kinetic_energy": "Te 74%, O 22%", "motion": "shifts Te₄O₁₀ groups"}, {"frequency_cm-1": 83, "symmetry": "Bg", "relative_intensity": null, "raman_active": true, "kinetic_energy": "Te 68%, O 28%"}, {"frequency_cm-1": 88, "symmetry": "Bu (⊥ b)", "relative_intensity": 18, "raman_active": false, "kinetic_energy": "Te 48%, O 32%, Na 20%", "motion": "bends Te₄O₁₀ groups"}, {"frequency_cm-1": 94, "symmetry": "Ag", "relative_intensity": null, "raman_active": true, "kinetic_energy": "Te 57%, O 31%"}, {"frequency_cm-1": 95, "symmetry": "Bg", "relative_intensity": null, "raman_active": true, "kinetic_energy": "Te 78%, O 19%", "motion": "turns Te₄O₁₀ groups"}, {"frequency_cm-1": 98, "symmetry": "Ag", "relative_intensity": null, "raman_active": true, "kinetic_energy": "Te 70%, O 24%", "motion": "bends Te₄O₁₀ groups"}, {"frequency_cm-1": 99, "symmetry": "Bu (⊥ b)", "relative_intensity": 2, "raman_active": false, "kinetic_energy": "Te 63%, O 21%, Na 16%", "motion": "bends Te₄O₁₀ groups"}, {"frequency_cm-1": 104, "symmetry": "Bg", "relative_intensity": null, "raman_active": true, "kinetic_energy": "Te 61%, O 29%", "motion": "bends Te₄O₁₀ groups"}, {"frequency_cm-1": 106, "symmetry": "Au (∥ b)", "relative_intensity": 0, "raman_active": false, "kinetic_energy": "O 45%, Na 29%, Te 27%"}, {"frequency_cm-1": 114, "symmetry": "Bg", "relative_intensity": null, "raman_active": true, "kinetic_energy": "Na 82%"}, {"frequency_cm-1": 117, "symmetry": "Bu (⊥ b)", "relative_intensity": 17, "raman_active": false, "kinetic_energy": "Na 53%, Te 25%, O 23%"}, {"frequency_cm-1": 121, "symmetry": "Ag", "relative_intensity": null, "raman_active": true, "kinetic_energy": "Na 56%, O 27%, Te 17%"}, {"frequency_cm-1": 123, "symmetry": "Ag", "relative_intensity": null, "raman_active": true, "kinetic_energy": "Na 64%, Te 27%"}, {"frequency_cm-1": 126, "symmetry": "Au (∥ b)", "relative_intensity": 0, "raman_active": false, "kinetic_energy": "Te 40%, Na 35%, O 25%", "motion": "bends Te₄O₁₀ groups"}, {"frequency_cm-1": 129, "symmetry": "Au (∥ b)", "relative_intensity": 1, "raman_active": false, "kinetic_energy": "Na 74%, O 16%"}, {"frequency_cm-1": 129, "symmetry": "Bg", "relative_intensity": null, "raman_active": true, "kinetic_energy": "Na 54%, O 31%"}, {"frequency_cm-1": 133, "symmetry": "Ag", "relative_intensity": null, "raman_active": true, "kinetic_energy": "Te 55%, Na 32%"}, {"frequency_cm-1": 136, "symmetry": "Bu (⊥ b)", "relative_intensity": 4, "raman_active": false, "kinetic_energy": "Na 65%, O 26%"}, {"frequency_cm-1": 136, "symmetry": "Au (∥ b)", "relative_intensity": 2, "raman_active": false, "kinetic_energy": "Na 55%, O 35%"}, {"frequency_cm-1": 140, "symmetry": "Bu (⊥ b)", "relative_intensity": 0, "raman_active": false, "kinetic_energy": "Na 56%, O 24%, Te 20%"}, {"frequency_cm-1": 155, "symmetry": "Ag", "relative_intensity": null, "raman_active": true, "kinetic_energy": "O 57%, Na 39%"}, {"frequency_cm-1": 157, "symmetry": "Bu (⊥ b)", "relative_intensity": 8, "raman_active": false, "kinetic_energy": "Na 56%, O 32%"}, {"frequency_cm-1": 162, "symmetry": "Bg", "relative_intensity": null, "raman_active": true, "kinetic_energy": "Na 65%, O 30%"}, {"frequency_cm-1": 165, "symmetry": "Au (∥ b)", "relative_intensity": 0, "raman_active": false, "kinetic_energy": "Te 67%, O 19%", "motion": "bends Te₄O₁₀ groups"}, {"frequency_cm-1": 170, "symmetry": "Bg", "relative_intensity": null, "raman_active": true, "kinetic_energy": "Na 66%, O 28%"}, {"frequency_cm-1": 172, "symmetry": "Au (∥ b)", "relative_intensity": 0, "raman_active": false, "kinetic_energy": "Na 71%, O 21%"}, {"frequency_cm-1": 176, "symmetry": "Bu (⊥ b)", "relative_intensity": 18, "raman_active": false, "kinetic_energy": "Na 52%, O 42%"}, {"frequency_cm-1": 179, "symmetry": "Ag", "relative_intensity": null, "raman_active": true, "kinetic_energy": "Na 60%, O 21%, Te 19%"}, {"frequency_cm-1": 180, "symmetry": "Bu (⊥ b)", "relative_intensity": 5, "raman_active": false, "kinetic_energy": "O 63%, Na 28%", "motion": "bends Te₄O₁₀ groups"}, {"frequency_cm-1": 180, "symmetry": "Bg", "relative_intensity": null, "raman_active": true, "kinetic_energy": "Na 69%, O 17%"}, {"frequency_cm-1": 185, "symmetry": "Ag", "relative_intensity": null, "raman_active": true, "kinetic_energy": "Na 51%, Te 25%, O 24%"}, {"frequency_cm-1": 187, "symmetry": "Bg", "relative_intensity": null, "raman_active": true, "kinetic_energy": "Te 42%, Na 38%, O 20%", "motion": "bends Te₄O₁₀ groups"}, {"frequency_cm-1": 190, "symmetry": "Ag", "relative_intensity": null, "raman_active": true, "kinetic_energy": "Na 72%, O 15%"}, {"frequency_cm-1": 195, "symmetry": "Au (∥ b)", "relative_intensity": 0, "raman_active": false, "kinetic_energy": "Na 48%, O 45%"}, {"frequency_cm-1": 197, "symmetry": "Bu (⊥ b)", "relative_intensity": 6, "raman_active": false, "kinetic_energy": "Na 53%, O 39%"}, {"frequency_cm-1": 205, "symmetry": "Au (∥ b)", "relative_intensity": 8, "raman_active": false, "kinetic_energy": "Na 66%, O 26%"}, {"frequency_cm-1": 206, "symmetry": "Ag", "relative_intensity": null, "raman_active": true, "kinetic_energy": "O 70%, Na 21%", "motion": "bends Te₄O₁₀ groups"}, {"frequency_cm-1": 207, "symmetry": "Bg", "relative_intensity": null, "raman_active": true, "kinetic_energy": "O 70%, Na 17%", "motion": "bends Te₄O₁₀ groups"}, {"frequency_cm-1": 215, "symmetry": "Bg", "relative_intensity": null, "raman_active": true, "kinetic_energy": "Na 49%, O 28%, Te 23%"}, {"frequency_cm-1": 216, "symmetry": "Au (∥ b)", "relative_intensity": 0, "raman_active": false, "kinetic_energy": "Na 62%, O 35%"}, {"frequency_cm-1": 220, "symmetry": "Bu (⊥ b)", "relative_intensity": 7, "raman_active": false, "kinetic_energy": "O 52%, Na 42%"}, {"frequency_cm-1": 222, "symmetry": "Ag", "relative_intensity": null, "raman_active": true, "kinetic_energy": "O 71%, Na 19%", "motion": "bends Te₄O₁₀ groups"}, {"frequency_cm-1": 222, "symmetry": "Bg", "relative_intensity": null, "raman_active": true, "kinetic_energy": "O 74%, Na 20%"}, {"frequency_cm-1": 230, "symmetry": "Ag", "relative_intensity": null, "raman_active": true, "kinetic_energy": "Na 74%"}, {"frequency_cm-1": 237, "symmetry": "Bu (⊥ b)", "relative_intensity": 2, "raman_active": false, "kinetic_energy": "Na 82%"}, {"frequency_cm-1": 243, "symmetry": "Au (∥ b)", "relative_intensity": 0, "raman_active": false, "kinetic_energy": "Na 48%, O 45%"}, {"frequency_cm-1": 243, "symmetry": "Ag", "relative_intensity": null, "raman_active": true, "kinetic_energy": "Na 53%, Te 32%"}, {"frequency_cm-1": 249, "symmetry": "Au (∥ b)", "relative_intensity": 3, "raman_active": false, "kinetic_energy": "O 59%, Na 34%", "motion": "bends Te₄O₁₀ groups"}, {"frequency_cm-1": 251, "symmetry": "Bg", "relative_intensity": null, "raman_active": true, "kinetic_energy": "Na 56%, O 36%"}, {"frequency_cm-1": 261, "symmetry": "Bu (⊥ b)", "relative_intensity": 100, "raman_active": false, "kinetic_energy": "O 72%"}, {"frequency_cm-1": 284, "symmetry": "Bu (⊥ b)", "relative_intensity": 25, "raman_active": false, "kinetic_energy": "O 79%, Na 16%", "motion": "bends Te₄O₁₀ groups"}, {"frequency_cm-1": 284, "symmetry": "Bg", "relative_intensity": null, "raman_active": true, "kinetic_energy": "O 82%", "motion": "bends Te₄O₁₀ groups"}, {"frequency_cm-1": 286, "symmetry": "Au (∥ b)", "relative_intensity": 2, "raman_active": false, "kinetic_energy": "O 79%", "motion": "bends Te₄O₁₀ groups"}, {"frequency_cm-1": 289, "symmetry": "Ag", "relative_intensity": null, "raman_active": true, "kinetic_energy": "O 87%", "motion": "bends Te₄O₁₀ groups"}, {"frequency_cm-1": 297, "symmetry": "Bg", "relative_intensity": null, "raman_active": true, "kinetic_energy": "O 73%, Te 16%", "motion": "bends Te₄O₁₀ groups"}, {"frequency_cm-1": 307, "symmetry": "Au (∥ b)", "relative_intensity": 5, "raman_active": false, "kinetic_energy": "O 87%", "motion": "bends Te₄O₁₀ groups"}, {"frequency_cm-1": 308, "symmetry": "Bu (⊥ b)", "relative_intensity": 12, "raman_active": false, "kinetic_energy": "O 91%", "motion": "bends Te₄O₁₀ groups"}, {"frequency_cm-1": 317, "symmetry": "Ag", "relative_intensity": null, "raman_active": true, "kinetic_energy": "O 83%, Te 15%", "motion": "bends Te₄O₁₀ groups"}, {"frequency_cm-1": 326, "symmetry": "Bg", "relative_intensity": null, "raman_active": true, "kinetic_energy": "O 81%", "motion": "bends Te₄O₁₀ groups"}, {"frequency_cm-1": 331, "symmetry": "Ag", "relative_intensity": null, "raman_active": true, "kinetic_energy": "O 85%", "motion": "bends Te₄O₁₀ groups"}, {"frequency_cm-1": 332, "symmetry": "Ag", "relative_intensity": null, "raman_active": true, "kinetic_energy": "O 77%, Te 18%", "motion": "bends Te₄O₁₀ groups"}, {"frequency_cm-1": 333, "symmetry": "Bg", "relative_intensity": null, "raman_active": true, "kinetic_energy": "O 78%", "motion": "bends Te₄O₁₀ groups"}, {"frequency_cm-1": 339, "symmetry": "Au (∥ b)", "relative_intensity": 6, "raman_active": false, "kinetic_energy": "O 88%", "motion": "bends Te₄O₁₀ groups"}, {"frequency_cm-1": 340, "symmetry": "Bu (⊥ b)", "relative_intensity": 0, "raman_active": false, "kinetic_energy": "O 93%", "motion": "bends Te₄O₁₀ groups"}, {"frequency_cm-1": 348, "symmetry": "Bg", "relative_intensity": null, "raman_active": true, "kinetic_energy": "O 81%, Te 16%"}, {"frequency_cm-1": 366, "symmetry": "Ag", "relative_intensity": null, "raman_active": true, "kinetic_energy": "O 87%", "motion": "bends Te₄O₁₀ groups"}, {"frequency_cm-1": 367, "symmetry": "Au (∥ b)", "relative_intensity": 2, "raman_active": false, "kinetic_energy": "O 85%", "motion": "bends Te₄O₁₀ groups"}, {"frequency_cm-1": 368, "symmetry": "Bu (⊥ b)", "relative_intensity": 20, "raman_active": false, "kinetic_energy": "O 84%, Te 15%", "motion": "stretches Te–O"}, {"frequency_cm-1": 381, "symmetry": "Au (∥ b)", "relative_intensity": 3, "raman_active": false, "kinetic_energy": "O 88%", "motion": "bends Te₄O₁₀ groups"}, {"frequency_cm-1": 406, "symmetry": "Bu (⊥ b)", "relative_intensity": 10, "raman_active": false, "kinetic_energy": "O 87%", "motion": "bends Te₄O₁₀ groups"}, {"frequency_cm-1": 411, "symmetry": "Au (∥ b)", "relative_intensity": 0, "raman_active": false, "kinetic_energy": "O 84%"}, {"frequency_cm-1": 417, "symmetry": "Bu (⊥ b)", "relative_intensity": 0, "raman_active": false, "kinetic_energy": "O 95%", "motion": "bends Te₄O₁₀ groups"}, {"frequency_cm-1": 419, "symmetry": "Bg", "relative_intensity": null, "raman_active": true, "kinetic_energy": "O 95%", "motion": "bends Te₄O₁₀ groups"}, {"frequency_cm-1": 421, "symmetry": "Ag", "relative_intensity": null, "raman_active": true, "kinetic_energy": "O 97%", "motion": "bends Te₄O₁₀ groups"}, {"frequency_cm-1": 433, "symmetry": "Au (∥ b)", "relative_intensity": 0, "raman_active": false, "kinetic_energy": "O 97%"}, {"frequency_cm-1": 461, "symmetry": "Ag", "relative_intensity": null, "raman_active": true, "kinetic_energy": "O 98%", "motion": "stretches Te–O"}, {"frequency_cm-1": 478, "symmetry": "Bg", "relative_intensity": null, "raman_active": true, "kinetic_energy": "O 96%", "motion": "stretches Te–O"}, {"frequency_cm-1": 527, "symmetry": "Bu (⊥ b)", "relative_intensity": 63, "raman_active": false, "kinetic_energy": "O 93%", "motion": "stretches Te–O"}, {"frequency_cm-1": 544, "symmetry": "Bg", "relative_intensity": null, "raman_active": true, "kinetic_energy": "O 95%", "motion": "stretches Te–O antisymmetrically"}, {"frequency_cm-1": 570, "symmetry": "Au (∥ b)", "relative_intensity": 0, "raman_active": false, "kinetic_energy": "O 93%", "motion": "stretches Te–O"}, {"frequency_cm-1": 608, "symmetry": "Ag", "relative_intensity": null, "raman_active": true, "kinetic_energy": "O 92%", "motion": "stretches Te–O antisymmetrically"}, {"frequency_cm-1": 639, "symmetry": "Ag", "relative_intensity": null, "raman_active": true, "kinetic_energy": "O 91%", "motion": "stretches Te–O"}, {"frequency_cm-1": 643, "symmetry": "Bg", "relative_intensity": null, "raman_active": true, "kinetic_energy": "O 93%", "motion": "stretches Te–O"}, {"frequency_cm-1": 654, "symmetry": "Bu (⊥ b)", "relative_intensity": 47, "raman_active": false, "kinetic_energy": "O 87%", "motion": "stretches Te–O antisymmetrically"}, {"frequency_cm-1": 658, "symmetry": "Ag", "relative_intensity": null, "raman_active": true, "kinetic_energy": "O 93%", "motion": "stretches Te–O"}, {"frequency_cm-1": 666, "symmetry": "Au (∥ b)", "relative_intensity": 6, "raman_active": false, "kinetic_energy": "O 90%", "motion": "stretches Te–O"}, {"frequency_cm-1": 677, "symmetry": "Au (∥ b)", "relative_intensity": 8, "raman_active": false, "kinetic_energy": "O 89%", "motion": "stretches Te–O"}, {"frequency_cm-1": 687, "symmetry": "Bu (⊥ b)", "relative_intensity": 11, "raman_active": false, "kinetic_energy": "O 90%", "motion": "stretches Te–O"}, {"frequency_cm-1": 700, "symmetry": "Bg", "relative_intensity": null, "raman_active": true, "kinetic_energy": "O 88%", "motion": "stretches Te–O"}, {"frequency_cm-1": 709, "symmetry": "Au (∥ b)", "relative_intensity": 32, "raman_active": false, "kinetic_energy": "O 91%", "motion": "stretches Te–O"}, {"frequency_cm-1": 710, "symmetry": "Bu (⊥ b)", "relative_intensity": 4, "raman_active": false, "kinetic_energy": "O 91%", "motion": "stretches Te–O"}, {"frequency_cm-1": 712, "symmetry": "Ag", "relative_intensity": null, "raman_active": true, "kinetic_energy": "O 90%", "motion": "stretches Te–O"}, {"frequency_cm-1": 733, "symmetry": "Bg", "relative_intensity": null, "raman_active": true, "kinetic_energy": "O 90%", "motion": "stretches Te–O"}, {"frequency_cm-1": 782, "symmetry": "Au (∥ b)", "relative_intensity": 14, "raman_active": false, "kinetic_energy": "O 90%", "motion": "stretches Te–O"}, {"frequency_cm-1": 783, "symmetry": "Bu (⊥ b)", "relative_intensity": 10, "raman_active": false, "kinetic_energy": "O 90%", "motion": "stretches Te–O"}, {"frequency_cm-1": 786, "symmetry": "Bg", "relative_intensity": null, "raman_active": true, "kinetic_energy": "O 90%", "motion": "stretches Te–O"}, {"frequency_cm-1": 793, "symmetry": "Ag", "relative_intensity": null, "raman_active": true, "kinetic_energy": "O 90%", "motion": "stretches Te–O"}]}, "structure": {"cell": {"a": 23.513, "b": 4.894, "c": 9.741, "beta": 102.63}, "sites": [["Na", "8f", 0.0511, 0.0174, 0.4111], ["Na", "8f", 0.1709, 0.0068, 0.706], ["Te", "8f", 0.06, 0.4954, 0.1779], ["Te", "8f", 0.1896, 0.4114, 0.4537], ["O", "8f", 0.046, 0.47, 0.861], ["O", "8f", 0.0523, 0.1194, 0.1549], ["O", "8f", 0.1459, 0.4958, 0.248], ["O", "8f", 0.1475, 0.0989, 0.4621], ["O", "8f", 0.2469, 0.252, 0.3654]], "relaxed_in": "r²SCAN", "starting_structure": "a measured one from the Crystallography Open Database"}, "ground_state": {"method": "r²SCAN", "program": "dft", "energy_above_hull_meV_per_atom": 0, "magnetic_order": "none"}, "notes_on_the_results": {"notes": ["The Born charges, as means over directions and each element's atoms, are 1.12 for Na, 3.46 for Te and −1.84 for O. A line's dipole needn't follow from the mean Born charges, since their principal values run from 1.92 to 5.82 for Te and from −4.58 to −0.70 for O."]}, "run_times": {"this_property": ["r²SCAN DFPT Γ-point phonons, permittivity and Born charges with their ground state (36 atoms, 25 k-points, further k-points of its own for the field's response): 8 s on one H100 GPU."]}}